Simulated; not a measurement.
{"property": "hyperfine couplings of a paramagnetic defect, as ESR and ENDOR would see them", "host": "rock-salt MgO", "formula": "MgO", "defect": "F on a site of O next to N on a site of O", "symbol": "F_O–N_O", "charge": 1, "spin_S": "1/2", "method": "Every coupling is calculated by DFT, and not measured, in the plane-wave PAW program VASP 6.6.1 (a patched build), with the tensors as in Szász, Hornos, Marsman and Gali (Phys. Rev. B 88, 075202). Each is under its method's name: the screened hybrid HSE06; DD-PBE0, an unscreened hybrid with a share of 1/ε∞ = 0.333 of exact exchange (with ε∞ from r²SCAN in our DFT code); the meta-GGA r²SCAN; or the GGA PBEsol. With less exact exchange a trapped carrier tends to spread further. The cell has 160 sites, on r²SCAN's lattice from our DFT code, with the Γ point alone, a cutoff of 405 eV and the PAW files F, Mg_pv, N and O. The starting structure and the spin came from an earlier search over sites, shapes and spins, in r²SCAN and HSE06 in our DFT code. HSE06 relaxed it at that spin, aiming at forces under 0.05 eV/Å. Each method was then made self-consistent at that one structure and spin, from HSE06's orbitals. The contact term includes VASP's perturbative term for the core's polarisation at F, N and O, which VASP finds with a GGA's potential in every method. It leaves out the frozen core's polarisation at Mg. The calculation is scalar-relativistic, with no spin–orbit coupling, and so has no g shift and no orbital term. It has no vibrations either. Nuclear spins, moments and abundances are from EasySpin's table, after Stone (IAEA INDC(NDS)-0658 and 0650).", "lab_check": "For nuclei other than transition-metal guests' own, the method passed its check against 73 measured couplings of 45 centres: HSE06's median error in a coupling's size was 7%, with 65 within 30%. DD-PBE0's was 7%, r²SCAN's 10% and PBEsol's 19%. HSE06's median error in 16 measured quadrupole couplings' sizes was 8%, and 58 of 71 centres had the point group of their source's model. Signs weren't checked, and many of the measured values were read from abstracts or from others' tables. Another 8 measured centres have no finished calculation.", "known_error": "In tests in HSE06 on a few centres, the largest coupling of the atom with the most spin changed by up to 7% in a cell twice as large (5 centres, in SiC, AlN, Si₃N₄ and HfO₂), by up to 3% with a higher cutoff and finer grids (9 centres), and by under 1% when relaxed further (10). In the first two of those tests, weaker couplings changed by up to 11% and 6%. All of those were at the Γ point. For five more centres in smaller cells of InGaZnO₄, In₂O₃ and ZnO, three of them at a mean-value point, the higher cutoff and finer grids changed none by over 4%. In narrower gaps the spin reaches further, and the errors are larger: for Se⁺ in Si, in PBEsol, 512 sites on a mesh changed the nearest Si's coupling by about 20%, and a weaker one by over a factor of two. Each PAW file was tested on a few small radicals or free ions, against all-electron X2C in PySCF in the same functional, with the coupling's operator by our own code. Each isotope below has VASP's error in a for the worst test with s-like spin, and for the worst with pure p or d spin, whose a comes from polarisation alone, where there was such a test. Those errors are percentages of the all-electron HSE06 value, and a positive one lies on the side away from zero. With p or d spin, much of r²SCAN's and PBEsol's difference from HSE06 in a is this error in the core's treatment, so b and the atoms' spins compare the functionals more fairly. The field gradients weren't tested in that way. Quadrupole couplings of B, Zn, Ga, Ge and In may be somewhat off. Searching 61 defects again, with three times the random moves, found a lower state at 7 of their 183 stable charges (4%).", "definitions": "Couplings are for H = S·A·I, with the state's whole spin S, and include the sign of the isotope's magnetic moment. The isotropic part a is the contact term. The axial part b is half of the dipolar principal value of largest size, so an axial tensor has a + 2b along its axis and a − b across it. At g = 2, 28.0 MHz splits a line by 1 mT. Vzz is the electric field gradient's principal value of largest size, and η is |Vxx − Vyy|/|Vzz|. In the methods other than HSE06, b and Vzz are from the principal values whose axes lie nearest to HSE06's. An atom's spin is the net spin, in electrons, of all the space that is nearer to it than to any other atom, so a vacancy's is shared among its neighbours. The parts by angular momentum are those within its PAW sphere, which misses much of a diffuse orbital and can take in some of a neighbour's. Places are in Å from the defect's middle. They and the axes are in the Cartesian frame of the primitive cell below. A small v is a vacancy.", "structure_in_HSE06": {"in_words": "One N lies on a 6-fold site of O, with 6 Mg at 2.10 to 2.17 Å. One F lies on a 6-fold site of O, with 6 Mg at 2.17 to 2.25 Å. Those two atoms are 2.98 Å apart.", "atoms_as_element_x_y_z_spin": ["N 1.05 0.00 -1.05 0.79", "F -1.05 0.00 1.05 0.00", "Mg -1.04 -0.02 -1.19 0.00", "Mg 1.20 0.03 1.04 0.00", "Mg 3.21 0.02 -1.09 0.00", "Mg 1.10 -0.02 -3.21 0.00", "Mg 1.07 -2.17 -1.11 0.03", "Mg -3.22 0.00 1.02 0.00", "Mg -1.02 0.00 3.23 0.00", "Mg 1.11 2.17 -1.06 0.03", "Mg -1.02 -2.21 1.02 0.00", "Mg -1.01 2.21 1.02 0.00", "O -3.10 0.00 3.10 0.00", "O -3.09 2.08 1.02 0.00", "O -1.02 2.08 3.10 0.00", "O -1.02 -2.08 3.10 0.00", "O -3.10 -2.08 1.02 0.00", "O 1.06 -2.07 1.00 0.03", "O -1.00 2.08 -1.06 0.03", "O -3.10 0.00 -1.06 0.00"]}, "spin_on_all_atoms_by_element": {"HSE06": {"F": 0.0, "Mg": 0.07, "N": 0.79, "O": 0.15}, "DD-PBE0": {"F": 0.0, "Mg": 0.07, "N": 0.8, "O": 0.13}, "r²SCAN": {"F": 0.0, "Mg": 0.06, "N": 0.76, "O": 0.18}, "PBEsol": {"F": 0.0, "Mg": 0.06, "N": 0.69, "O": 0.25}}, "isotopes": {"¹⁴N": {"I": "1", "γ/2π_MHz/T": 3.078, "Q_barn": 0.02044, "natural_abundance_percent": 99.632, "tests_on_radicals": {"with s-like spin": {"all_electron_a_in_HSE06_MHz": 127, "VASP's_error_percent": {"HSE06": 2, "r²SCAN": 13, "PBEsol": 5}}, "with pure p spin": {"all_electron_a_in_HSE06_MHz": 26.2, "VASP's_error_percent": {"HSE06": 6, "r²SCAN": 67, "PBEsol": 22}}, "VASP's_error_in_b_in_HSE06_percent": 3}}, "¹⁹F": {"I": "1/2", "γ/2π_MHz/T": 40.078, "natural_abundance_percent": 100.0, "tests_on_radicals": {"with s-like spin": {"all_electron_a_in_HSE06_MHz": 999, "VASP's_error_percent": {"HSE06": -1, "r²SCAN": 7, "PBEsol": 0}}, "with pure p spin": {"all_electron_a_in_HSE06_MHz": 153, "VASP's_error_percent": {"HSE06": 32, "r²SCAN": 205, "PBEsol": 59}}, "VASP's_error_in_b_in_HSE06_percent": 1}}, "¹⁷O": {"I": "5/2", "γ/2π_MHz/T": -5.774, "Q_barn": -0.0256, "natural_abundance_percent": 0.038, "tests_on_radicals": {"with s-like spin": {"all_electron_a_in_HSE06_MHz": -275, "VASP's_error_percent": {"HSE06": 3, "r²SCAN": 15, "PBEsol": 6}}, "with pure p spin": {"all_electron_a_in_HSE06_MHz": -58.8, "VASP's_error_percent": {"HSE06": 5, "r²SCAN": 69, "PBEsol": 19}}, "VASP's_error_in_b_in_HSE06_percent": 2}}, "²⁵Mg": {"I": "5/2", "γ/2π_MHz/T": -2.608, "Q_barn": 0.199, "natural_abundance_percent": 10.0, "tests_on_radicals": {"with s-like spin": {"all_electron_a_in_HSE06_MHz": -177, "VASP's_error_percent": {"HSE06": 0, "r²SCAN": -6, "PBEsol": 0}}, "VASP's_error_in_b_in_HSE06_percent": 1}}}, "about_the_shells": "No symmetry was imposed on the runs. The approximate point group has those of the crystal's operations that keep the nearby atoms within 0.07 Å (0.2 Å in a flexible network, if its bonds match), and the main spins and their couplings within 15%, in HSE06 or on a mesh if one was run. Spins and tensors are averaged over it, since the supercell and its k-point often have less symmetry than the defect. Where they split like nuclei by more than that, the group found is too low. A shell is the nuclei of one element that lie about as far from the defect's middle and whose principal values match within about 5% of the largest, by symmetry or by chance. Its values are their mean, and its place, neighbours and axis are those of one of them. Only the defect's own atoms, those with the most spin and the most strongly coupled are given, and none that lies nearly as close to the defect's image in the next cell. The values are for one frozen structure, whose spin can be gathered on fewer atoms than ESR finds. A real centre that hops or tunnels between like distortions shows their average, and one on another of the host's sites may differ.", "approximate_point_group": "C2", "shells": [{"nucleus": "¹⁴N", "count": 1, "role": "the defect's own and the one with the most spin in HSE06", "place_Å": "1.05 0.00 -1.05", "neighbours": "6 Mg at 2.10 to 2.17 Å", "spin_on_each_atom": {"HSE06": 0.785, "DD-PBE0": 0.802, "r²SCAN": 0.763, "PBEsol": 0.69}, "spin_in_its_sphere_in_HSE06": {"s": 0.015, "p": 0.501}, "isotropic_a_MHz": {"HSE06": 11.2, "DD-PBE0": 11.7, "r²SCAN": 33.5, "PBEsol": 11.5}, "core's_part_of_a_in_HSE06_MHz": -35.0, "axial_b_MHz": {"HSE06": 35.6, "DD-PBE0": 36.1, "r²SCAN": 35.3, "PBEsol": 31.1}, "principal_values_in_HSE06_MHz": [82.4, -24.5, -24.3], "axis_of_b_in_HSE06": "-0.25 0.93 -0.25", "quadrupole_coupling_eQVzz/h_MHz": {"HSE06": 6.84, "DD-PBE0": 6.96, "r²SCAN": 6.68, "PBEsol": 6.0}, "η_in_HSE06": 0.02}, {"nucleus": "¹⁹F", "count": 1, "role": "the defect's own", "place_Å": "-1.05 0.00 1.05", "from_the_nearest_atom_with_the_most_spin_Å": 2.98, "neighbours": "6 Mg at 2.17 to 2.25 Å", "spin_on_each_atom": {"HSE06": -0.002, "DD-PBE0": -0.002, "r²SCAN": -0.002, "PBEsol": -0.002}, "spin_in_its_sphere_in_HSE06": {"p": -0.001}, "isotropic_a_MHz": {"HSE06": -13.4, "DD-PBE0": -13.5, "r²SCAN": -15.1, "PBEsol": -15.0}, "core's_part_of_a_in_HSE06_MHz": 0.94, "axial_b_MHz": {"HSE06": 1.01, "DD-PBE0": 0.96, "r²SCAN": 0.64, "PBEsol": 0.82}, "principal_values_in_HSE06_MHz": [-14.4, -14.3, -11.4], "axis_of_b_in_HSE06": "-0.71 0.00 0.71"}, {"nucleus": "¹⁷O", "count": 2, "place_Å": "1.06 -2.07 1.00", "from_the_nearest_atom_with_the_most_spin_Å": 2.92, "neighbours": "6 Mg at 2.08 to 2.15 Å", "spin_on_each_atom": {"HSE06": 0.03, "DD-PBE0": 0.027, "r²SCAN": 0.034, "PBEsol": 0.043}, "spin_in_its_sphere_in_HSE06": {"s": 0.001, "p": 0.026}, "isotropic_a_MHz": {"HSE06": -7.82, "DD-PBE0": -8.47, "r²SCAN": -9.24, "PBEsol": -5.01}, "core's_part_of_a_in_HSE06_MHz": 4.27, "axial_b_MHz": {"HSE06": -5.39, "DD-PBE0": -4.96, "r²SCAN": -6.15, "PBEsol": -7.17}, "principal_values_in_HSE06_MHz": [-18.6, -2.44, -2.43], "axis_of_b_in_HSE06": "-0.02 -0.68 0.74", "quadrupole_coupling_eQVzz/h_MHz": {"HSE06": -0.38, "DD-PBE0": -0.34, "r²SCAN": -0.43, "PBEsol": -0.55}, "η_in_HSE06": 0.31}, {"nucleus": "¹⁷O", "count": 2, "place_Å": "1.08 2.09 -3.16", "from_the_nearest_atom_with_the_most_spin_Å": 2.97, "neighbours": "6 Mg at 2.09 to 2.12 Å", "spin_on_each_atom": {"HSE06": 0.026, "DD-PBE0": 0.023, "r²SCAN": 0.03, "PBEsol": 0.039}, "spin_in_its_sphere_in_HSE06": {"s": 0.001, "p": 0.023}, "isotropic_a_MHz": {"HSE06": -6.48, "DD-PBE0": -7.01, "r²SCAN": -7.78, "PBEsol": -4.26}, "core's_part_of_a_in_HSE06_MHz": 3.74, "axial_b_MHz": {"HSE06": -4.75, "DD-PBE0": -4.36, "r²SCAN": -5.47, "PBEsol": -6.47}, "principal_values_in_HSE06_MHz": [-16.0, -1.74, -1.73], "axis_of_b_in_HSE06": "-0.02 -0.68 0.74", "quadrupole_coupling_eQVzz/h_MHz": {"HSE06": -0.4, "DD-PBE0": -0.36, "r²SCAN": -0.46, "PBEsol": -0.57}, "η_in_HSE06": 0.43}, {"nucleus": "²⁵Mg", "count": 2, "place_Å": "1.11 2.17 -1.06", "from_the_nearest_atom_with_the_most_spin_Å": 2.17, "neighbours": "5 O at 2.05 to 2.11 Å and 1 N at 2.17 Å", "spin_on_each_atom": {"HSE06": 0.034, "DD-PBE0": 0.035, "r²SCAN": 0.032, "PBEsol": 0.029}, "spin_in_its_sphere_in_HSE06": {"s": 0.002, "p": 0.007, "d": 0.005}, "isotropic_a_MHz": {"HSE06": -4.48, "DD-PBE0": -5.1, "r²SCAN": -3.51, "PBEsol": -2.99}, "axial_b_MHz": {"HSE06": -1.78, "DD-PBE0": -1.82, "r²SCAN": -1.77, "PBEsol": -1.49}, "principal_values_in_HSE06_MHz": [-8.04, -2.71, -2.7], "axis_of_b_in_HSE06": "0.04 1.00 0.02", "quadrupole_coupling_eQVzz/h_MHz": {"HSE06": 2.14, "DD-PBE0": 2.36, "r²SCAN": 1.67, "PBEsol": 0.85}, "η_in_HSE06": 0.24}, {"nucleus": "¹⁷O", "count": 2, "place_Å": "-1.03 -2.11 -1.06", "from_the_nearest_atom_with_the_most_spin_Å": 2.96, "neighbours": "6 Mg at 2.08 to 2.14 Å", "spin_on_each_atom": {"HSE06": 0.007, "DD-PBE0": 0.006, "r²SCAN": 0.008, "PBEsol": 0.012}, "spin_in_its_sphere_in_HSE06": {"p": 0.006}, "isotropic_a_MHz": {"HSE06": -0.7, "DD-PBE0": -0.83, "r²SCAN": -0.8, "PBEsol": 0.04}, "core's_part_of_a_in_HSE06_MHz": 1.08, "axial_b_MHz": {"HSE06": -1.63, "DD-PBE0": -1.49, "r²SCAN": -1.83, "PBEsol": -2.27}, "principal_values_in_HSE06_MHz": [-3.96, 0.93, 0.93], "axis_of_b_in_HSE06": "0.79 0.61 0.02", "quadrupole_coupling_eQVzz/h_MHz": {"HSE06": 0.37, "DD-PBE0": 0.38, "r²SCAN": 0.38, "PBEsol": 0.35}, "η_in_HSE06": 0.65}, {"nucleus": "¹⁷O", "count": 2, "place_Å": "1.08 -2.12 -3.20", "from_the_nearest_atom_with_the_most_spin_Å": 3.02, "neighbours": "6 Mg at 2.09 to 2.11 Å", "spin_on_each_atom": {"HSE06": 0.006, "DD-PBE0": 0.006, "r²SCAN": 0.008, "PBEsol": 0.011}, "spin_in_its_sphere_in_HSE06": {"p": 0.006}, "isotropic_a_MHz": {"HSE06": -0.72, "DD-PBE0": -0.82, "r²SCAN": -0.84, "PBEsol": -0.13}, "core's_part_of_a_in_HSE06_MHz": 0.98, "axial_b_MHz": {"HSE06": -1.5, "DD-PBE0": -1.36, "r²SCAN": -1.69, "PBEsol": -2.15}, "principal_values_in_HSE06_MHz": [-3.71, 0.78, 0.77], "axis_of_b_in_HSE06": "0.02 0.62 0.79", "quadrupole_coupling_eQVzz/h_MHz": {"HSE06": 0.13, "DD-PBE0": 0.14, "r²SCAN": 0.13, "PBEsol": 0.09}, "η_in_HSE06": 0.95}, {"nucleus": "²⁵Mg", "count": 2, "place_Å": "1.20 0.03 1.04", "from_the_nearest_atom_with_the_most_spin_Å": 2.1, "neighbours": "4 O at 2.02 to 2.10 Å, 1 N at 2.10 Å and 1 F at 2.25 Å", "spin_on_each_atom": {"HSE06": 0.0, "DD-PBE0": 0.0, "r²SCAN": -0.002, "PBEsol": -0.001}, "spin_in_its_sphere_in_HSE06": {"s": -0.001, "p": -0.001}, "isotropic_a_MHz": {"HSE06": 3.01, "DD-PBE0": 3.02, "r²SCAN": 3.1, "PBEsol": 3.11}, "axial_b_MHz": {"HSE06": -0.38, "DD-PBE0": -0.38, "r²SCAN": -0.33, "PBEsol": -0.31}, "principal_values_in_HSE06_MHz": [3.4, 3.38, 2.26], "axis_of_b_in_HSE06": "-0.04 0.21 0.98", "quadrupole_coupling_eQVzz/h_MHz": {"HSE06": 8.51, "DD-PBE0": 8.5, "r²SCAN": 8.7, "PBEsol": 8.21}, "η_in_HSE06": 0.9}], "agreement_between_methods": {"about": "Each is against HSE06. The overlap is 1 − Σ|s − s′|/Σ(|s| + |s′|) over all atoms, and is 1 where their spins are the same. The counts and the mean are over the shells above that have a principal value of 5 MHz or more in HSE06, and the mean is of the changes' sizes, in the principal value whose axis lies nearest to that of HSE06's largest.", "DD-PBE0": {"overlap_of_the_atoms'_spins": 0.98, "shells_with_the_same_sign_of_a": "5 of 5", "same_strongest_shell": true, "mean_change_in_the_largest_principal_value_percent": 3}, "r²SCAN": {"overlap_of_the_atoms'_spins": 0.97, "shells_with_the_same_sign_of_a": "5 of 5", "same_strongest_shell": true, "mean_change_in_the_largest_principal_value_percent": 16}, "PBEsol": {"overlap_of_the_atoms'_spins": 0.9, "shells_with_the_same_sign_of_a": "5 of 5", "same_strongest_shell": true, "mean_change_in_the_largest_principal_value_percent": 11}}, "host_crystal": {"space_group": "Fm-3m", "primitive_cell_Å": ["2.1019 -2.1019 0.0000", "-2.1019 0.0000 -2.1019", "2.1019 2.1019 0.0000"], "supercell_matrix": [[1, 4, 5], [-1, -2, 3], [3, -2, -1]], "nearest_image_Å": 12.6}, "run_times": ["a rough start in PBEsol or PBEsol+U, an HSE06 relaxation, and the couplings in HSE06 and then in the three other methods, in VASP (160 atoms): 3,136 s on 16 vCPUs (AMD EPYC)."]}